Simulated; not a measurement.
{"formula": "Ge3Te2Se", "space_group": "P3m1", "property": "dielectric response", "method": {"name": "r²SCAN perturbation theory for the field, and r²SCAN+rVV10 finite displacements for the vibrations, at 0 K", "program": "dft", "known_error": "In our tests against measurements, in r²SCAN, electronic permittivities of main-group and closed-shell compounds were typically 4% too high (65 crystals), and static ones over 40 were from 6 to 130% too high, the largest worst (8, mostly measured at room temperature)."}, "notes": ["In our tests on crystals that have gaps under 1.5 eV and no Pb or Bi, the electronic permittivity was up to 40% off.", "The indices and the reflectance, at normal incidence, hold well below the gap and above the vibrations, and the polarisability is by Clausius and Mossotti's relation. A single permittivity is a mean over directions, and the single index and the reflectance follow from the mean electronic permittivity. The principal indices are listed lowest first, and the birefringence is their spread.", "Tensors have x along a and y in the plane of a and b, and a Born tensor is that of the atom at its site's listed position, with a row for each direction of the field. An element's sites are numbered in the structure's order.", "The listed frequencies are harmonic, at Γ and transverse, with each degenerate set given once. Stability away from Γ wasn't calculated.", "The static permittivity is for a cell that keeps its shape, so it leaves out any part from a piezoelectric strain.", "The values leave out spin–orbit coupling.", "The remaining notes are on the crystal's structure and ground state.", "Without spin–orbit coupling, a narrow gap in r²SCAN+rVV10 of a compound of Sb, Te, Hg or Tl can be too wide as well as too narrow.", "With spin–orbit coupling a gap in r²SCAN+rVV10 is usually too narrow, so it needn't be nearer the real one than the gap without."], "caution": "Some of these results are doubtful; see the notes after them.", "structure": {"cell": {"a": 4.093, "c": 10.596}, "sites": [["Ge", "1a", 0, 0, 0], ["Ge", "1b", "1/3", "2/3", 0.309], ["Ge", "1c", "2/3", "1/3", 0.6558], ["Te", "1a", 0, 0, 0.4506], ["Te", "1b", "1/3", "2/3", 0.797], ["Se", "1c", "2/3", "1/3", 0.1179]], "relaxed_in": "r²SCAN+rVV10", "starting_structure": "a calculated one from the Open Quantum Materials Database"}, "values": {"static_permittivity": 87.5, "electronic_permittivity": 33.5, "ionic_permittivity": 54.0, "refractive_index": 5.79, "principal_refractive_indices": [5.347, 6.001, 6.001], "birefringence": 0.654, "reflectance_below_the_gap": 0.498, "electronic_polarisability_Å3_per_formula_unit": 33.6, "static_permittivity_tensor": [[112, 0, 0], [0, 112, 0], [0, 0, 38.0]], "electronic_permittivity_tensor": [[36.0, 0, 0], [0, 36.0, 0], [0, 0, 28.6]], "born_charges_e": [{"site": "Ge1", "mean": 4.93, "tensor": [[6.0, 0, 0], [0, 6.0, 0], [0, 0, 2.79]]}, {"site": "Ge2", "mean": 4.3, "tensor": [[4.78, 0, 0], [0, 4.78, 0], [0, 0, 3.33]]}, {"site": "Ge3", "mean": 4.58, "tensor": [[5.28, 0, 0], [0, 5.28, 0], [0, 0, 3.19]]}, {"site": "Te1", "mean": -4.26, "tensor": [[-4.8, 0, 0], [0, -4.8, 0], [0, 0, -3.18]]}, {"site": "Te2", "mean": -4.4, "tensor": [[-5.13, 0, 0], [0, -5.13, 0], [0, 0, -2.94]]}, {"site": "Se", "mean": -5.15, "tensor": [[-6.13, 0, 0], [0, -6.13, 0], [0, 0, -3.2]]}], "infrared_active_frequencies_cm-1": [55, 60, 74, 85, 95, 148, 149, 152, 192, 192], "permittivity_that_each_adds": [0.95, 2.49, 0.0, 0.03, 47.4, 0.0, 0.01, 3.09, 0.0, 0.01], "other_optical_frequencies_cm-1": [], "highest_polar_longitudinal_frequency_cm-1": 193}, "ground_state": {"method": "r²SCAN+rVV10", "program": "dft", "energy_above_hull_meV_per_atom": 45, "magnetic_order": "none"}, "notes_on_the_results": {"notes": ["The least direct gap is only 0.71 eV in r²SCAN, whose gaps are usually too narrow, so the electronic permittivity and the figures that follow from it may be too large. In our tests r²SCAN's ε∞ was 7% above measurement in GaAs, but 29% in Cu₂O, whose band edge has d states.", "Of the 54.0 that the ions add to the mean permittivity, 47.4 comes from the vibration at 95 cm⁻¹ (kinetic energy 54% Ge, 32% Se and 13% Te). The lowest vibration that adds 0.1 or more is at 55 cm⁻¹ (50% Ge and 45% Te), and adds 0.95. The polar vibrations' mean frequency, weighted by what each adds and taken over inverse squares, is 92 cm⁻¹.", "The lowest optical vibration's kinetic energy is 50% Ge and 45% Te, and the highest one's 67% Ge, 17% Te and 15% Se.", "The remaining notes are on the crystal's structure and ground state.", "Learned potentials relaxed some other structures of this formula and put them higher, and DFT didn't calculate them, so one may still be lower."]}, "run_times": {"this_property": ["r²SCAN+rVV10 finite-difference Γ-point phonons with their ground state (6 atoms, 243 k-points): 34 s on 16 vCPUs (AMD EPYC).", "r²SCAN DFPT permittivity and Born charges with their ground state (6 atoms, 243 k-points, 1,125-point k-mesh for the density and further k-points of its own for the field's response): 3.2 min on 16 vCPUs (AMD EPYC).", "Together these used 60 vCPU-minutes."]}}